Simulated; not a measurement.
{"formula": "K2P", "space_group": "R-3m", "property": "spin–orbit splittings at the band edges", "method": {"name": "r²SCAN with spin–orbit coupling", "program": "dft", "known_error": "In our tests on 11 semiconductors with no atom heavier than tellurium, r²SCAN's split-off energies were typically 5% under the measured ones (in Carrier and Wei, arXiv:cond-mat/0403409), while its gaps are usually too narrow, and its spin splittings have had only one test against measurement (Sakano et al., arXiv:1205.3005)."}, "notes": ["The bands, and so the gap, were made self-consistent with spin–orbit coupling, with no atom moved.", "The crystal has an inversion, which with time reversal keeps every level twofold, so no band's spins are split.", "Coordinates of k are in the reciprocal axes of the conventional cell."], "caution": "The crystal's structure or ground state is in some doubt; see the notes after the results.", "values": {"r²SCAN_gap_without_the_coupling_eV": 0.41, "r²SCAN_gap_with_the_coupling_eV": 0.39, "valence_top_at": "Γ", "conduction_bottom_at": "zone-boundary point k = (0, 0, 1.5)", "valence_spin_splitting_meV": 0, "valence_spin_splitting_coefficient_α_eV_Å": 0, "conduction_spin_splitting_meV": 0, "conduction_spin_splitting_coefficient_α_eV_Å": 0}, "structure": {"cell": {"a": 5.468, "c": 21.11}, "sites": [["K", "6c", 0, 0, 0.1425], ["K", "6c", 0, 0, 0.298], ["P", "6c", 0, 0, 0.4452]], "relaxed_in": "r²SCAN+rVV10", "starting_structure": "a calculated one from the Alexandria database"}, "ground_state": {"method": "r²SCAN+rVV10", "program": "dft", "energy_above_hull_meV_per_atom": 30, "magnetic_order": "none"}, "notes_on_the_results": {"notes": ["Without the coupling, neither edge is a threefold level that lies clear of the other bands, so no split-off energy is given.", "The remaining notes are on the crystal's structure and ground state.", "In r²SCAN+rVV10, a gap as narrow as this crystal's is often half the real one, or less."]}, "run_times": {"this_property": ["r²SCAN single point, 2 runs (6 atoms): 3 s (108 k-points) and 4 s (245 k-points) on 4 vCPUs (Intel Xeon).", "r²SCAN single point with band energies, 2 runs (6 atoms, 196 k-points): 4 s (bands at 14 k-points) and 11 s (bands at 91 k-points) on 4 vCPUs (Intel Xeon).", "r²SCAN+SOC single point with band energies (6 atoms, 108 k-points, with a search for the band edges over many further k-points): 8 s on 16 vCPUs (Intel Xeon).", "Together these used 3.6 vCPU-minutes."]}}